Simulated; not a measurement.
{"formula": "NaRhO2", "space_group": "R-3m", "property": "infrared spectrum", "method": {"name": "r²SCAN, from the harmonic vibrations at Γ and the Born charges", "program": "dft", "known_error": "In our tests of r²SCAN on 200 measured infrared and Raman lines of 41 crystals, half of the frequencies were within 1.6% and nine in ten within 7%, soft ones worst, but no intensity was compared with a measurement."}, "notes": ["By symmetry, the optical modes are A1g + Eg, seen in Raman spectra alone; and 2A2u + 2Eu, seen in infrared spectra alone.", "Only a few kinds of bond are examined in naming a mode's motion, so it may also stretch others.", "The lines are at their harmonic, transverse frequencies. Stability away from Γ wasn't calculated. Intensities are areas, averaged over directions and for a mole of the formula as it's written. A relative one has the largest as 100, and is null where symmetry forbids the line. Brackets give the direction of the field that is absorbed. Only the main shares of the kinetic energy are given.", "The remaining notes are on the crystal's structure and ground state.", "In our tests on compounds of Rh, Ir, Pd, Pt or Au with oxygen or a halogen, the gap in r²SCAN was typically 30 to 50% narrower than HSE06's, which may itself be too wide."], "structure": {"cell": {"a": 3.116, "c": 15.318}, "sites": [["Na", "3a", 0, 0, 0], ["Rh", "3b", 0, 0, 0.5], ["O", "6c", 0, 0, 0.2337]], "relaxed_in": "r²SCAN", "starting_structure": "a measured one from the Crystallography Open Database"}, "values": {"infrared_active_lines": 4, "strongest_line_cm-1": 510, "its_intensity_km_per_mol": 1491, "total_intensity_km_per_mol": 1806, "highest_polar_longitudinal_frequency_cm-1": 621, "lines": [{"frequency_cm-1": 183, "symmetry": "Eu (⊥ c)", "relative_intensity": 2, "raman_active": false, "kinetic_energy": "Na 85%"}, {"frequency_cm-1": 266, "symmetry": "A2u (∥ c)", "relative_intensity": 7, "raman_active": false, "kinetic_energy": "Na 85%"}, {"frequency_cm-1": 485, "symmetry": "Eg", "relative_intensity": null, "raman_active": true, "kinetic_energy": "O 100%", "motion": "stretches Rh–O"}, {"frequency_cm-1": 499, "symmetry": "A2u (∥ c)", "relative_intensity": 12, "raman_active": false, "kinetic_energy": "O 78%, Rh 22%", "motion": "stretches Rh–O"}, {"frequency_cm-1": 510, "symmetry": "Eu (⊥ c)", "relative_intensity": 100, "raman_active": false, "kinetic_energy": "O 79%, Rh 20%", "motion": "stretches Rh–O"}, {"frequency_cm-1": 513, "symmetry": "A1g", "relative_intensity": null, "raman_active": true, "kinetic_energy": "O 100%"}]}, "ground_state": {"method": "r²SCAN", "program": "dft", "energy_above_hull_meV_per_atom": 0, "magnetic_order": "none"}, "notes_on_the_results": {"notes": ["The Born charges, as means over directions and each element's atoms, are 1.18 for Na, 2.59 for Rh and −1.88 for O. A line's dipole needn't follow from the mean Born charges, since their principal values run from 0.99 to 1.55 for Na, from 0.82 to 3.47 for Rh and from −2.23 to −1.19 for O."]}, "run_times": {"this_property": ["r²SCAN DFPT Γ-point phonons, permittivity and Born charges with their ground state (4 atoms, 432 k-points, further k-points of its own for the field's response): 22 s on 4 vCPUs (AMD EPYC)."]}}